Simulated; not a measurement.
{"formula": "BaGaWO5", "space_group": "C2/c", "property": "Bader charges", "method": {"name": "r²SCAN+U (U = 3 eV on W), with Bader's analysis of the density", "program": "our DFT code", "known_error": "In our tests on over 100 crystals, our DFT code's and VASP's mean charges of an element differed by 0.01 e in the median, and by about 0.3 e at most, in perchlorates, where our DFT code's match a calculation with all the electrons."}, "notes": ["Sites are numbered by element in the order of the structure's list, and are given only where an element's atoms differ by 0.05 e or more.", "A Bader charge is not an oxidation state: in a salt it's usually smaller, and in an alloy it also counts how the atoms share the space.", "Our own script averages the atoms' charges, and gives any maximum of the density on a bond between two like atoms of a non-metal or metalloid to those atoms.", "The values leave out spin–orbit coupling.", "The remaining notes are on the crystal's structure and ground state.", "The gap in r²SCAN+U may be too narrow, but a U on Mo or W can also open a gap in a crystal that is really a metal.", "The magnetic orders were compared without spin–orbit coupling, which is strong on W, and can change which is lowest.", "r²SCAN+U can choose the wrong magnetic order, or give one to a crystal that really has none.", "A U can give moments to a compound with one d electron that really has none, as it does the metal SrVO₃, and VO₂, whose ions really pair."], "caution": "The crystal's structure or ground state is in some doubt; see the notes after the results.", "values": {"mean_charges_e": {"Ba": 1.63, "Ga": 1.93, "W": 2.91, "O": -1.29}, "charges_of_unlike_sites_e": {"O1": -1.24, "O2": -1.31, "O3": -1.3}, "mean_basin_volumes_Å3": {"Ba": 23.4, "Ga": 9.2, "W": 9.7, "O": 14.5}}, "structure": {"cell": {"a": 7.037, "b": 9.451, "c": 7.573, "beta": 114.07}, "sites": [["Ba", "4e", 0, 0.3294, 0.25], ["Ga", "4e", 0, 0.6929, 0.25], ["W", "4a", 0, 0, 0], ["O", "4e", 0, 0.0465, 0.25], ["O", "8f", 0.0877, 0.1988, 0.595], ["O", "8f", 0.2101, 0.4318, 0.8996]], "relaxed_in": "r²SCAN+U (U = 3 eV on W)", "starting_structure": "a calculated one from the Alexandria database"}, "ground_state": {"method": "r²SCAN+U", "program": "our DFT code", "energy_above_hull_meV_per_atom": 92, "magnetic_order": "antiferromagnetic"}, "notes_on_the_results": {"notes": ["The remaining notes are on the crystal's structure and ground state.", "The lowest calculated mixture of competing phases rests on the fitted energy of W, with which that metal's compounds are usually off by 0.1 eV for each of its atoms, and seldom by over 0.3. Alloys and other metal-rich compounds of W are left out in r²SCAN+U, and one of them might lower the mixture."]}, "run_times": {"this_property": ["Our DFT code, r²SCAN+U single point with Bader charges (32 atoms, 90 k-points, spin-polarised): 79 s on 16 vCPUs (AMD EPYC)."]}}